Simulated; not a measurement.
{"formula": "NiTa3S6", "space_group": "P6_322", "property": "Bader charges", "method": {"name": "r²SCAN, with Bader's analysis of the density", "program": "our DFT code", "known_error": "In our tests on over 100 crystals, our DFT code's and VASP's mean charges of an element differed by 0.01 e in the median, and by about 0.3 e at most, in perchlorates, where our DFT code's match a calculation with all the electrons."}, "notes": ["A Bader charge is not an oxidation state: in a salt it's usually smaller, and in an alloy it also counts how the atoms share the space.", "Our own script averages the atoms' charges, and gives any maximum of the density on a bond between two like atoms of a non-metal or metalloid to those atoms.", "Electrons between the atoms, as in an electride, count as an atom's unless the density has a maximum there.", "The values leave out spin–orbit coupling.", "The remaining notes are on the crystal's structure and ground state.", "Without a U, r²SCAN can turn an insulating sulfide or selenide with moments into a metal, as r²SCAN did GaV₄S₈ in our tests, though most such metals had no gap in HSE06 either.", "r²SCAN can give a metal moments that are too large, or that the real one lacks, and can choose the wrong order."], "structure": {"cell": {"a": 5.768, "c": 12.02}, "sites": [["Ni", "2c", "1/3", "2/3", 0.25], ["Ta", "2a", 0, 0, 0], ["Ta", "4f", "1/3", "2/3", 0.5028], ["S", "12i", -0.0005, 0.3324, 0.8703]], "relaxed_in": "r²SCAN", "starting_structure": "a calculated one from the Materials Cloud three-dimensional crystals database, as copied in the data set Massive Atomic Diversity"}, "values": {"mean_charges_e": {"Ni": 0.79, "Ta": 1.72, "S": -0.99}, "mean_basin_volumes_Å3": {"Ni": 10.3, "Ta": 13.0, "S": 20.7}}, "ground_state": {"method": "r²SCAN", "program": "our DFT code", "energy_above_hull_meV_per_atom": 0, "magnetic_order": "antiferromagnetic"}, "run_times": {"this_property": ["Our DFT code, r²SCAN single point with Bader charges (20 atoms, 324 k-points, spin-polarised): 62 s on 16 vCPUs (AMD EPYC)."]}}